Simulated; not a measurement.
{"title": "HCl turning OH into H₂O, on hydroxylated tetragonal SrTiO₃(001), SrO-ended, with 3.3 OH that bridge two Sr and 3.3 lattice OH per nm², with its Cl going to Sr", "sort": "an anion's removal by an acid", "process": "chemical etching, by neutral molecules or atoms in a vacuum, with no ions, light or solvent", "equation": "*Sr + *OH + HCl(g) → *Sr–Cl + H₂O(g)", "notation": "A star marks an atom that is bound to the rest of the solid, a dot a dangling bond, and (g) one molecule or atom in the gas.", "surface": "hydroxylated tetragonal SrTiO₃(001), SrO-ended, with 3.3 OH that bridge two Sr and 3.3 lattice OH per nm².", "molecules": ["HCl, hydrogen chloride"], "series": [{"series": "A molecule parts over two of the surface's atoms (the proton's relay: none; the surface: hydroxylated tetragonal SrTiO₃(001), SrO-ended, with 3.3 OH that bridge two Sr and 3.3 lattice OH per nm²; the atoms to which its halves are drawn: Sr and OH)", "what_changes": "the etchant", "here": "HCl"}, {"series": "A molecule parts over two of the surface's atoms (the etchant: HCl; the surface: hydroxylated tetragonal SrTiO₃(001), SrO-ended, with 3.3 OH that bridge two Sr and 3.3 lattice OH per nm²; the atoms to which its halves are drawn: Sr and OH)", "what_changes": "the proton's relay", "here": "none"}, {"series": "A molecule parts over two of the surface's atoms (the etchant: HCl; the proton's relay: none; the atoms to which its halves are drawn: a cation and OH)", "what_changes": "the surface and its site", "here": "hydroxylated tetragonal SrTiO₃(001), SrO-ended, with 3.3 OH that bridge two Sr and 3.3 lattice OH per nm²; Sr and OH"}], "method": {"slab": "The slab was cut from the bulk crystal, with 5 planes, of which the lowest 2 are held. Water was split on it, at places that were sought with the learned potential PET-MAD and ranked in r²SCAN+rVV10. Its back has the same ending, which is held too. For this record DFT relaxed all but the 52 held atoms of the slab's 120 (Sr₂₄Ti₁₆H₁₆O₆₄), in a periodic cell of 11.00 by 11.00 Å at 90° (1.21 nm²) that is 27.5 Å high.", "dft": "Plane-wave PAW DFT, with a cutoff of 540 eV (around which the plane waves fade out), a 2×2 mesh of k-points shifted from Γ by 0.5 and 0.5 of a step, Gaussian smearing of 0.01 eV and a dipole correction. Each gas is one molecule in a box, at the same cutoff. Structures were converged on r²SCAN+rVV10's own forces, to 0.03 eV/Å unless a doubt says otherwise, by our optimiser, in which a learned potential only chooses the next point. Each energy is then a single point with a search for lower electronic states, magnetic ones included. The values in HSE06-D3(BJ), rev-vdW-DF2, RPBE and ωB97M-V are such single points on r²SCAN+rVV10's structures, and not those methods' own minima or saddles. RPBE has no dispersion term, so can put a state that dispersion binds, as it does a large adsorbed molecule, far too high.", "search": "Paths were searched with the potential PET-MAD (PET-MAD-S 1.6, learned from r²SCAN without spin), with D3(BJ) added. From 3 choices of reacting atoms it relaxed 128 poses with the bonds half made, tried to climb from 5 of them to saddles, and drove the bonds from 16 other starts, and found 10 paths, repeats included. The choices were of these sorts: over two bonded atoms; over two atoms that aren't bonded. One of the lowest paths was then tried in DFT. A lower path, or another reaction altogether, may exist. Any barrier between the gas and the path's start wasn't searched for in DFT. Beside those counts, a second search from 23 new starts, with another learned potential, offered DFT no further path. The lowest product was also sought by a second search, from new starts.", "zero_point_terms": "They are harmonic, from the vibrations of 7 atoms at and around the reacting bonds, with all the others held."}, "known_errors": ["This sort of step hasn't been checked against measurements. Where 17 saddles from the same search were set against experiments, mostly for small molecules on silicon and metals, r²SCAN+rVV10's energy from the gas was off by 0.38 eV on average (70% of their mean size), and too low in 16.", "In a random 44 steps with a whole barrier, a harder search from another seed moved that by a mean 0.04 eV (3%), and lowered no highest saddle by over 0.05 eV, but in two it found only a barrier 0.3 or 0.5 eV (5 or 48%) higher. Of eight with a partial or stray path, it lowered one by 1.05 eV (75% of those barriers' mean). Of 11 with no barrier, it gave a saddle in one. ", "Energies are electronic ones, extrapolated to no smearing, with no zero-point, thermal or entropy terms and no spin–orbit coupling. They hold for this slab and coverage, and the slab's size wasn't varied for this case."], "doubts": ["Some of these results are doubtful; see the notes after them."], "reacting_bonds": {"mechanism_searched": "The molecule's Cl goes to Sr. Its H goes to OH, which leaves as H₂O.", "site_and_mechanism": "over two bonded atoms", "bonds_to_form": ["Sr97–Cl121", "O113–H122"], "bonds_to_break": ["Cl121–H122"], "bonds_free_to_break_or_stay": ["O113–Sr97", "O113–Sr101"]}, "outcome": "No barrier was found along this path. DFT followed it downhill to the reacted state. It starts 0.09 eV below the reactants apart, with the gas's nearest atom 2.8 Å from one of the surface's. The step's largest rise is from the path's end to the products apart.", "values": [{"quantity": "barrier from the path's start to its end", "definition": "No saddle was found, in r²SCAN+rVV10. The other methods didn't test that.", "eV": {"r²SCAN+rVV10": 0.0}}, {"quantity": "largest rise", "definition": "Each method's own largest rise from one state to a later one, between the reactants and the products, among the states that it calculated. In r²SCAN+rVV10 it's from the path's end to the products apart. In r²SCAN+rVV10 its surface after the step lies 0.61 eV above the lowest product found, so a better way to the gas may need up to that much less.", "eV": {"r²SCAN+rVV10": 1.23, "HSE06-D3(BJ)": 1.21, "rev-vdW-DF2": 1.13, "RPBE": 0.67, "ωB97M-V": 1.17}, "agreement": "The slab's 4 methods with dispersion span 0.10 eV, or 8% of r²SCAN+rVV10's value.", "zero_point_term_to_add_eV": {"r²SCAN+rVV10": -0.11}}, {"quantity": "reaction energy", "definition": "The energy of the products apart less that of the reactants apart. It's negative where the step releases energy. The surface after was relaxed from this path's end, and may not be in its lowest form.", "eV": {"r²SCAN+rVV10": -0.51, "HSE06-D3(BJ)": -0.6, "rev-vdW-DF2": -0.45, "RPBE": -0.66, "ωB97M-V": -0.57}, "agreement": "The slab's 4 methods with dispersion agree on the sign, and span 0.15 eV, or 29% of r²SCAN+rVV10's value. RPBE, without dispersion, has the same sign as r²SCAN+rVV10.", "zero_point_term_to_add_eV": {"r²SCAN+rVV10": 0.06}}, {"quantity": "reaction energy to the lowest product found", "definition": "The same equation's energy, to the lowest product of a separate search over sites and conformers, which a learned potential proposed and DFT relaxed. No path to that product was calculated. This case's series take this value. Its route or site: over two bonded atoms. In it Sr97 is bonded to O105, O95, O91, O78, O83, O93, O69 and Cl121; Sr101 is bonded to O106, O94, O91, O79, O81, O93, O71 and Cl121; Cl121 is bonded to Sr97 and Sr101.", "eV": {"r²SCAN+rVV10": -1.12, "HSE06-D3(BJ)": -1.25, "rev-vdW-DF2": -1.02, "RPBE": -1.05, "ωB97M-V": -1.15}, "agreement": "The slab's 4 methods with dispersion agree on the sign, and span 0.23 eV, or 21% of r²SCAN+rVV10's value. RPBE, without dispersion, has the same sign as r²SCAN+rVV10."}, {"quantity": "reaction energy before anything leaves", "definition": "The energy of the path's end less that of the reactants apart.", "eV": {"r²SCAN+rVV10": -1.74, "HSE06-D3(BJ)": -1.81, "rev-vdW-DF2": -1.57, "RPBE": -1.33, "ωB97M-V": -1.75}, "agreement": "The slab's 4 methods with dispersion agree on the sign, and span 0.24 eV, or 14% of r²SCAN+rVV10's value. RPBE, without dispersion, has the same sign as r²SCAN+rVV10.", "zero_point_term_to_add_eV": {"r²SCAN+rVV10": 0.17}}, {"quantity": "desorption energy of what leaves", "definition": "The energy of the products apart less that of the path's end. It includes the surface's relaxation afterwards, and no barrier to it was searched for. In r²SCAN+rVV10 its surface after the step lies 0.61 eV above the lowest product found, so a better way to the gas may need up to that much less.", "eV": {"r²SCAN+rVV10": 1.23, "HSE06-D3(BJ)": 1.21, "rev-vdW-DF2": 1.13, "RPBE": 0.67, "ωB97M-V": 1.17}, "agreement": "The slab's 4 methods with dispersion agree on the sign, and span 0.10 eV, or 8% of r²SCAN+rVV10's value. RPBE, without dispersion, has the same sign as r²SCAN+rVV10.", "zero_point_term_to_add_eV": {"r²SCAN+rVV10": -0.11}}], "states": {"about": "All of these are r²SCAN+rVV10's, unless a key names another method. An atom's number is its place in the cell, and a bonded neighbour is any atom within about 1.3 times the sum of the covalent radii, which at a saddle can be a mere contact. Energies count from the surface before the step, with any arriving gas far away. Stiff vibrations are the harmonic ones above 1300 cm⁻¹, of the atoms around the reacting bonds alone. A slab's gap and edges are those of the whole thin slab at its k-points, surface states and underside included, so they aren't the material's own. Those points omit Γ, so they can overstate even the slab's gap, and serve only to compare states. Where a molecule has no bound empty level, its LUMO is a state of its box. The dipole is the whole cell's, and is positive where its positive end is on top.", "in_order": [{"state": "the surface before the step", "is": "a minimum", "lengths_Å": {"O113–Sr97": 2.54, "O113–Sr101": 2.54}, "stiff_vibrations_per_cm": [2697, 3871], "bonded_neighbours_Å": {"Sr97": "8 O at 2.53 to 2.93", "Sr101": "8 O at 2.54 to 2.92", "O113": "H117 0.96, Sr97 2.54, Sr101 2.54"}, "bader_charges_e": {"Sr97": 1.63, "Sr101": 1.63, "O113": -1.33}, "gap_eV": {"r²SCAN+rVV10": 2.67, "HSE06-D3(BJ)": 3.81}, "band_edges_from_the_vacuum_eV": {"r²SCAN+rVV10": {"highest_filled": -4.85, "lowest_empty": -2.18}, "HSE06-D3(BJ)": {"highest_filled": -5.55, "lowest_empty": -1.74}}, "dipole_e_Å": 0.0}, {"state": "the arriving gas", "is": "a molecule of HCl", "lengths_Å": {"Cl121–H122": 1.28}, "stiff_vibrations_per_cm": [2974], "bonded_neighbours_Å": {"Cl121": "H122 1.28", "H122": "Cl121 1.28"}, "bader_charges_e": {"Cl121": -0.29, "H122": 0.29}, "homo_lumo_gap_eV": {"r²SCAN+rVV10": 7.77, "HSE06-D3(BJ)": 8.29}}, {"state": "the path's start", "is": "no minimum, but the point from which DFT's free relaxation began, as the potential's search placed it", "energy_eV": -0.09, "lengths_Å": {"Sr97–Cl121": 5.57, "O113–H122": 3.24, "Cl121–H122": 1.28, "O113–Sr97": 2.56, "O113–Sr101": 2.57}}, {"state": "the path's end", "is": "a minimum", "energy_eV": -1.74, "lengths_Å": {"Sr97–Cl121": 2.94, "O113–H122": 1.0, "Cl121–H122": 2.01, "O113–Sr97": 3.53, "O113–Sr101": 2.6}, "stiff_vibrations_per_cm": [1639, 3029, 3582, 3845], "bonded_neighbours_Å": {"Sr97": "8 O at 2.50 to 3.02, Cl121 2.94", "Sr101": "8 O at 2.50 to 2.74", "O113": "H117 0.96, H122 1.00, Sr101 2.60", "Cl121": "Sr97 2.94, Sr104 3.12", "H122": "O113 1.00"}, "bader_charges_e": {"Sr97": 1.61, "Sr101": 1.62, "O113": -1.25, "Cl121": -0.81, "H122": 0.62}, "gap_eV": {"r²SCAN+rVV10": 2.63, "HSE06-D3(BJ)": 3.77}, "dipole_e_Å": -0.36, "other_bonds_since_the_reactants": "Sr104–Cl121 formed"}, {"state": "the surface after the step", "is": "a minimum", "lengths_Å": {"Sr97–Cl121": 2.84}, "stiff_vibrations_per_cm": [3674], "bonded_neighbours_Å": {"Sr97": "8 O at 2.51 to 3.00, Cl121 2.84", "Sr101": "8 O at 2.51 to 3.02", "Cl121": "Sr97 2.84, Sr104 3.05"}, "bader_charges_e": {"Sr97": 1.61, "Sr101": 1.62, "Cl121": -0.85}, "gap_eV": {"r²SCAN+rVV10": 2.59, "HSE06-D3(BJ)": 3.7}, "band_edges_from_the_vacuum_eV": {"r²SCAN+rVV10": {"highest_filled": -5.68, "lowest_empty": -3.09}, "HSE06-D3(BJ)": {"highest_filled": -6.36, "lowest_empty": -2.66}}, "dipole_e_Å": -0.61, "other_bonds_since_the_reactants": "Sr104–Cl121 formed, and O84–Sr104 parted"}, {"state": "the leaving gas", "is": "a molecule of H₂O", "lengths_Å": {"O113–H122": 0.96}, "stiff_vibrations_per_cm": [1642, 3810, 3914], "bonded_neighbours_Å": {"O113": "H117 0.96, H122 0.96", "H122": "O113 0.96"}, "bader_charges_e": {"O113": -1.13, "H122": 0.57}, "homo_lumo_gap_eV": {"r²SCAN+rVV10": 7.22, "HSE06-D3(BJ)": 7.97}}]}, "structures": {"about": "Positions in Å of the reacting groups and the atoms that hold them, with the vacuum along +z. The minima and saddles are r²SCAN+rVV10's. The slab is periodic in its plane, so two bonded atoms may be printed a cell apart.", "the path's start": "Sr97 8.30 10.91 16.30; Sr101 5.60 8.22 16.30; Sr104 10.96 8.35 16.29; O113 6.65 9.87 17.96; H117 6.44 10.10 18.87; Cl121 8.61 9.75 21.74; H122 8.30 9.14 20.66", "the path's end": "Sr97 8.34 11.01 16.24; Sr101 5.53 8.13 16.18; Sr104 10.85 8.53 16.56; O113 6.26 9.18 18.43; H117 5.86 9.31 19.30; Cl121 9.15 9.85 18.82; H122 7.25 9.26 18.60"}, "notes_on_the_results": {"doubts": ["This slab is the plain cut of the crystal's low-temperature form, and leaves out any reconstruction of the real face. Its octahedra have turned to tilt mainly about an axis in the plane, unlike the bare slab's. Its indices are the cubic cell's."]}, "run_times": ["search for the step's paths with the learned potential PET-MAD and D3(BJ) (122 atoms): 1,256 s on 16 vCPUs (AMD EPYC).", "starts for a second search with the learned potential PET-MAD and D3(BJ) (122 atoms): 348 s on 8 vCPUs (Intel Xeon).", "searches for saddles and their ends with a learned potential, and not DFT (122 atoms): 43 s on one shared H100.", "r²SCAN+rVV10 relaxation, with the learned potential PET-MAD choosing the steps, 5 runs (119 to 120 atoms): 77 to 196 s each on 16 vCPUs (AMD EPYC, AMD EPYC 9755, Intel Xeon).", "r²SCAN+rVV10 single point, with a search for lower electronic states, 7 runs (119 to 122 atoms): 214 to 430 s each on 16 vCPUs (AMD EPYC, AMD EPYC 9755, AMD EPYC 9R45, Intel Xeon).", "r²SCAN+rVV10 relaxation of a molecule in the DFT code, with the learned potential PET-MAD choosing the steps, 2 runs (2 to 3 atoms): 11 to 12 s each on 8 vCPUs (AMD EPYC).", "r²SCAN+rVV10 single point of a molecule in the DFT code, with a search for lower electronic states, 2 runs (2 to 3 atoms): 15 to 19 s each on 8 vCPUs (AMD EPYC, Intel Xeon).", "r²SCAN+rVV10 search for saddles and their ends in the DFT code, with the learned potential PET-MAD choosing the steps (122 atoms): 907 s on 16 vCPUs (AMD EPYC 9755).", "search for the lowest product with the learned potential PET-MAD and D3(BJ) (122 atoms): 245 s on 16 vCPUs (Intel Xeon).", "first guesses at the step's saddles with the learned potential PET-MAD and D3(BJ) (122 atoms): 436 s on 16 vCPUs (AMD EPYC).", "relaxations with a learned potential, and not DFT (119 atoms): 29 s on one shared H100.", "checks of the proposed structures with the learned potential PET-MAD and D3(BJ) (122 atoms): 44 s on 8 vCPUs (Intel Xeon).", "relaxations with the learned potential PET-MAD and D3(BJ) (119 atoms): 65 s on 8 vCPUs (Intel Xeon).", "rev-vdW-DF2 single point, with a search for lower electronic states, 2 runs (119 to 120 atoms): 124 to 197 s each on 16 vCPUs (AMD EPYC, Intel Xeon).", "RPBE single point, with a search for lower electronic states, 2 runs (119 to 120 atoms): 242 to 315 s each on 16 vCPUs (Intel Xeon).", "HSE06-D3(BJ) single point, with a search for lower electronic states, 2 runs (119 to 120 atoms): 2,566 to 4,086 s each on 16 vCPUs (Intel Xeon).", "a run of the DFT code that needed more memory, 3 runs (119 to 120 atoms): 1,373 to 2,756 s each on 16 vCPUs (AMD EPYC, Intel Xeon).", "ωB97M-V single point, with a search for lower electronic states, 2 runs (119 to 120 atoms): 3,235 to 8,480 s each on 32 vCPUs (AMD EPYC, Intel Xeon).", "rev-vdW-DF2 single point of a molecule in the DFT code, with a search for lower electronic states, 2 runs (2 to 3 atoms): 10 to 12 s each on 8 vCPUs (AMD EPYC).", "RPBE single point of a molecule in the DFT code, with a search for lower electronic states, 2 runs (2 to 3 atoms): 5 to 6 s each on 8 vCPUs (AMD EPYC).", "HSE06-D3(BJ) single point of a molecule in the DFT code, with a search for lower electronic states, 2 runs (2 to 3 atoms): 9 to 14 s each on 8 vCPUs (AMD EPYC).", "ωB97M-V single point of a molecule in the DFT code, with a search for lower electronic states, 2 runs (2 to 3 atoms): 31 to 33 s each on 8 vCPUs (AMD EPYC).", "rev-vdW-DF2 single points on 2 structures in the DFT code, with a search for lower electronic states (122 atoms): 503 s on 16 vCPUs (Intel Xeon).", "RPBE single points on 2 structures in the DFT code, with a search for lower electronic states (122 atoms): 274 s on 16 vCPUs (Intel Xeon).", "HSE06-D3(BJ) single points on 2 structures in the DFT code, with a search for lower electronic states (122 atoms): 3,627 s on 16 vCPUs (Intel Xeon).", "ωB97M-V single points on 2 structures in the DFT code, with a search for lower electronic states (122 atoms): 6,937 s on 32 vCPUs (Intel Xeon).", "r²SCAN+rVV10 force constants by finite differences in the DFT code, 3 runs (119 to 122 atoms): 507 to 1,429 s each on 16 vCPUs (AMD EPYC 9R45, Intel Xeon).", "r²SCAN+rVV10 force constants by finite differences in the DFT code, 2 runs (2 to 3 atoms): 27 to 34 s each on 8 vCPUs (AMD EPYC)."]}